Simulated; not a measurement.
{"formula": "SrCu2S2", "space_group": "Pnma", "property": "spin–orbit splittings at the band edges", "method": {"name": "r²SCAN with spin–orbit coupling", "program": "our DFT code", "known_error": "In our tests on 11 semiconductors with no atom heavier than tellurium, r²SCAN's split-off energies were typically 5% under the measured ones (in Carrier and Wei, arXiv:cond-mat/0403409), while its gaps are usually too narrow, and its spin splittings have had only one test against measurement (Sakano et al., arXiv:1205.3005)."}, "notes": ["The bands, and so the gap, were made self-consistent with spin–orbit coupling, with no atom moved.", "The crystal has an inversion, which with time reversal keeps every level twofold, so no band's spins are split.", "The remaining notes are on the crystal's structure and ground state.", "r²SCAN puts Cu's and Ag's filled d levels too high, so such a compound's gap is typically 0.6 to 1.1 eV too narrow, and can close."], "values": {"r²SCAN_gap_without_the_coupling_eV": 1.19, "r²SCAN_gap_with_the_coupling_eV": 1.19, "valence_top_at": "Γ", "conduction_bottom_at": "Γ", "valence_spin_splitting_meV": 0, "valence_spin_splitting_coefficient_α_eV_Å": 0, "conduction_spin_splitting_meV": 0, "conduction_spin_splitting_coefficient_α_eV_Å": 0}, "structure": {"cell": {"a": 9.212, "b": 3.893, "c": 10.034}, "sites": [["Sr", "4c", 0.249, 0.25, 0.1843], ["Cu", "4c", 0.0536, 0.25, 0.9005], ["Cu", "4c", 0.0757, 0.25, 0.4557], ["S", "4c", 0.3298, 0.25, 0.4692], ["S", "4c", 0.4812, 0.25, 0.8228]], "relaxed_in": "r²SCAN", "starting_structure": "a calculated one from the Open Quantum Materials Database"}, "ground_state": {"method": "r²SCAN", "program": "our DFT code", "energy_above_hull_meV_per_atom": 12, "magnetic_order": "none"}, "notes_on_the_results": {"notes": ["Without the coupling, neither edge is a threefold level that lies clear of the other bands, so no split-off energy is given.", "The remaining notes are on the crystal's structure and ground state.", "An estimate puts this formula's other structure higher. It rests on a stored DFT result in VASP's r²SCAN+rVV10, shifted by a fit to the scale of our DFT code's r²SCAN. Only the shift depends on a structure that a learned potential relaxed."]}, "run_times": {"this_property": ["Our DFT code, r²SCAN+SOC single point with band energies (20 atoms, 36 k-points, with a search for the band edges over many further k-points): 25 s on 16 vCPUs (AMD EPYC)."]}}